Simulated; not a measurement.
{"formula": "CaO3", "space_group": "Aea2", "property": "pair of antisites", "of": {"defect": "Ca and O on each other's sites", "ends_as": "another defect, in which an exchanged atom lies far from the site that it was given", "charge": 0}, "method": {"name": "r²SCAN supercell, relaxed in a fixed cell", "program": "dft", "known_error": "It wasn't checked against measurement; in our tests larger cells changed it by up to 0.52 eV, and may change it by more where the two atoms aren't neighbours or leave their sites."}, "notes": ["Two nearby atoms of unlike elements, from among Ca and O, were exchanged in a supercell of 64 atoms that repeats every 10.0 Å, and all atoms were relaxed in the fixed cell.", "Only the neutral defect was calculated, though in a crystal with a gap a charged one may cost less.", "An element's sites are numbered in the order in which the structure lists them.", "The remaining notes are on the crystal's structure and ground state.", "The gap in r²SCAN is typically 20 to 30% too narrow, by our tests."], "caution": "Some of these results are doubtful; see the notes after them.", "structure": {"cell": {"a": 5.656, "b": 6.08, "c": 5.607}, "sites": [["Ca", "4a", 0, 0, 0], ["O", "4a", 0, 0, 0.468], ["O", "8b", 0.1319, 0.1465, 0.6217]], "relaxed_in": "r²SCAN", "starting_structure": "a calculated one from the Open Quantum Materials Database"}, "values": {"energy_to_exchange_two_nearby_atoms_eV": 5.2}, "ground_state": {"method": "r²SCAN", "program": "dft", "energy_above_hull_meV_per_atom": 89, "magnetic_order": "none"}, "notes_on_the_results": {"notes": ["Those differ slightly, which adds to the error of any difference between the runs, and can by itself fail a check.", "The cheapest pair that stays exchanged is Ca–O2 (3.75 Å), whose exchange takes 5.20 eV.", "The exchanged Ca ends 0.8 Å from the site that it was given, so the energy is that of what the swap turns into, and not of a plain pair of antisites. The distances that shorten by 0.4 Å or more, to under 3.6 Å, are 1 O–O from 2.38 to 1.21 Å, 1 Ca–Ca from 4.14 to 3.28 Å, 2 Ca–O from 3.07 to 2.29 Å, 1 Ca–Ca from 3.98 to 3.37 Å, 1 Ca–O from 3.67 to 2.35 Å, 1 Ca–Ca from 4.15 to 3.42 Å and 33 more, which may include new bonds. In all, 2 Ca and 7 O move by 0.6 to 1.3 Å.", "The exchanged atoms' moments: O +0.6 μB, against +0.0 on its own site. Each is counted in a sphere whose size follows the atom's shortest bond, so part of a change can come from that. It has a moment of 2.00 μB. The crystal's gap in r²SCAN is 3.01 eV, and the swap leaves 2.0 empty states in it, about 1.8 eV above the valence band.", "One Ca lies 5.4 Å away, about as far as the supercell reaches, yet its bond to one O, which is 4.1 Å from the defect, goes from 2.38 to 2.60 Å. So the distortion may be that of the defect and its copies together, and a lone one's may differ. A learned potential (PET-OMat) gave DFT its first guesses, and found no other low minimum by pushing the atoms around this pair, leaving aside any in which it goes back. Also relaxed: Ca–O1 (2.98 Å), 0.67 eV higher. Ca–O2 (2.38 Å), Ca–O2 (2.42 Å), Ca–O2 (2.36 Å), Ca–O1 (2.83 Å), Ca–O1 (2.62 Å), Ca–O2 (3.67 Å) and Ca–O1 (3.05 Å) don't count, since on relaxing one of the two atoms goes back to its own site. But the exchange of Ca–O2 (2.38 Å) then leaves another defect, with an atom of O 0.7 Å from the nearest O site. That takes only about 1.1 eV, on the relaxation's k-points and with no further check, so the crystal may disorder more easily than its swap suggests. A further pair was relaxed only with that potential, which can't rule out Ca–O2 (4.06 Å). The relaxation kept any symmetry that the pair has, which may be all that stops its atoms from going back."]}, "run_times": {"this_property": ["The learned potential PET-OMat, relaxations of a supercell with an antisite pair, 2 runs (64 atoms): 94 s (4 defect positions) and 3.0 min (6 defect positions) on 16 vCPUs.", "r²SCAN relaxation in a fixed cell, 14 runs (64 atoms, 2×2×2 k-mesh): from 19 s (7 steps) to 1.8 min (24 steps) on 16 vCPUs (Intel Xeon), summing to 16 min.", "r²SCAN single point, 19 runs (64 atoms): from 21 s (2×2×2 k-mesh, spin-polarised) to 76 s (3×3×3 k-mesh, spin-polarised) on 16 vCPUs (Intel Xeon), summing to 13 min.", "r²SCAN single point, 2 runs (8 atoms): 6 s (64 k-points) and 10 s (216 k-points) on 4 vCPUs (Intel Xeon).", "r²SCAN single point, 3 runs (64 atoms, 2×2×2 k-mesh, spin-polarised): 71 to 89 s each on 16 vCPUs (Intel Xeon), summing to 4.1 min.", "Together these used 10 vCPU-hours.", "Its runs, timed or not, include those on the perfect crystal."]}}